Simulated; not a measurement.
{"material": "Fm-3m PtSn₂(111) on I4₁md TaP(001)", "family": "joints between two conductors", "design": {"substrate": "TaP", "film": "PtSn2", "fit": 1}, "method": "One abrupt interface between two stoichiometric slabs in vacuum, at 0 K, with the film strained to the substrate. Indices are on the axes of each space group's standard setting. Each crystal was relaxed beforehand in r²SCAN+rVV10 in VASP. The learned potential PET-MAD ranked its faces and endings, and with D3 chose the arrangement, and but for magnetic metals and some other magnets set the film's thinning and inner displacements and each slab's far face, which DFT holds as they are. On earlier builds of our DFT code (PAW, 480 eV, dipole correction), r²SCAN+rVV10 first relaxed up to 6 Å on each side of the interface, and the same atoms of each slab alone, for up to three pairs of endings. The reported pair is the one that then had the highest work of separation less the cost of its two cuts, which is the potential's less what the bare slabs gain in DFT. The (001) of TaP is cut with its metal outermost. Wherever its bare slab's outer plane isn't yet wholly of P, the method starts that slab again with its outer bilayer slid and turned over, so that each Ta lies over an atom of P in the next bilayer, and each P over one of Ta. The film is then joined to the substrate again. PET-MAD, with D3, tries 48 placings of the two relaxed slabs as rigid bodies, and r²SCAN+rVV10 relaxes the best. That cell ends 0.09 J/m² above the first, so the first is reported. In the reported joined cell, TaP's outer plane is still wholly of Ta. The other bare slab is the search's own, and may not be its lowest.", "check_against_measurements": {"summary": "The works were compared with published values for 30 pairs. The 6 pairs of solid elements, whose values rest on estimated surface energies, were 0.27 J/m² off (root mean square), but the 24 of a metal on a carbide, nitride or boride, mostly measured as liquid drops and then raised by 28% (the median by which the solid metals' calculated surface energies exceed their liquids' measured surface tensions), were 1.3 J/m² too high on average, and their differences hardly beat predicting none (1.15 against 1.26 J/m²). The work functions of 41 faces, nearly all of elements, were 0.31 eV off, and 0.11 eV too low on average. Works between other compounds, and the distance, are unchecked. About a fifth of the library was added after this comparison: most of its magnets, ordered alloys and semimetals, every crystal of over 24 atoms, and those with Pr, Nd or a noble gas.", "properties": {"work of separation": {"bar": "missed, with an error in a change of 1.18 J/m², against a bar of 0.45 and 1.44 for predicting no change", "least_change_taken_as_resolved": "1.45 J/m²"}, "contact potential": {"bar": "missed, with an error in a change of 0.41 eV, against a bar of 0.30 and 0.82 for predicting no change", "least_change_taken_as_resolved": "0.45 eV"}}}, "warnings": ["Nothing tests how far the two crystals would react in time, or whether this interface could be grown. Other faces, endings or oxygen contents can give very different values."], "caution": "Some of these results are doubtful; see the notes after them.", "substrate": {"formula": "TaP", "space_group": "I4_1md", "lattice_lengths_A": [3.318, 3.318, 11.35], "face": "(001)", "cells_in_the_ending": 1, "outer_planes_before_relaxing": "Ta, P at 0.9 Å, Ta at 2.8 Å", "on_the_relaxed_bare_face": "each element's outermost atom lies at a depth of 0.0 Å for P and 0.9 Å for Ta", "bare_work_function_eV": 4.45}, "film": {"formula": "PtSn2", "space_group": "Fm-3m", "lattice_lengths_A": [6.455, 6.455, 6.455], "face": "(111)", "cells_in_the_ending": 1, "outer_planes_before_relaxing": "Sn, Pt at 0.9 Å, Sn at 1.9 Å", "on_the_relaxed_bare_face": "each element's outermost atom lies at a depth of 0.0 Å for Sn and 1.1 Å for Pt", "note": "The lattice lengths are the unstrained crystal's, and the bare levels the strained film's.", "bare_work_function_eV": 4.33}, "fit": "3 cells of PtSn₂(111) on 5 of TaP(001), with [10-1] along [1-10], in 55.0 Å² and 86 atoms; the film is strained by +2.8% and −1.1% in the plane and −0.9% along its normal", "values": {"work_of_separation_J_per_m2": 1.06, "shortest_distance_across_A": null, "contact_potential_eV": -0.12}, "standard_errors": {}, "definitions": {"work_of_separation_J_per_m2": "The energy to part the interface into two relaxed slabs, with the film still strained.", "shortest_distance_across_A": "The shortest distance between an atom of the substrate and one of the film.", "contact_potential_eV": "The film's work function less the substrate's, on the bare faces that join."}, "search": ["the learned potential PET-MAD, with D3's dispersion, relaxed 32 placings, and has a work of separation of 2.86 J/m² for this one, against its own bare slabs", "TaP ends, before relaxing and in one cell of its face, in Ta, P at 0.9 Å, Ta at 2.8 Å", "PtSn₂ ends, before relaxing and in one cell of its face, in Sn, Pt at 0.9 Å, Sn at 1.9 Å"], "other_endings": [], "bonding": null, "structure": {"cell_A": [[3.318, 3.318, 0.0], [-9.953, 6.635, 0.0], [0.0, 0.0, 40.32]], "symbols": "P Ta P Ta P Ta P Ta P Ta P Ta P Ta P Ta P Ta P Ta P Ta P Ta P Ta P Ta P Ta P Ta P Ta P Ta P Ta P Ta P Ta P Ta P Ta P Ta P Ta Sn Pt Sn Sn Pt Sn Sn Pt Sn Sn Pt Sn Sn Pt Sn Sn Pt Sn Sn Pt Sn Sn Pt Sn Sn Pt Sn Sn Pt Sn Sn Pt Sn Sn Pt Sn", "substrate_atoms": 50, "positions_from_the_learned_potential_A": [[-4.97, 8.28, 6.56], [-6.63, 6.62, 7.48], [-6.63, 8.28, 9.42], [-4.98, 6.63, 10.38], [-6.64, 6.64, 12.26], [-4.98, 8.29, 13.2], [-4.98, 6.63, 15.09], [-6.65, 8.27, 16.01], [-5.05, 8.27, 17.94], [-6.67, 6.55, 18.82], [-1.66, 4.96, 6.56], [-3.31, 3.3, 7.48], [-3.32, 4.97, 9.42], [-1.66, 3.31, 10.38], [-3.32, 3.32, 12.26], [-1.66, 4.98, 13.2], [-1.66, 3.33, 15.09], [-3.29, 5.0, 16.02], [-1.62, 5.03, 17.96], [-3.3, 3.41, 18.83], [-4.97, 4.96, 6.56], [-3.31, 6.62, 7.48], [-6.63, 4.97, 9.42], [-1.66, 6.63, 10.38], [-3.32, 6.64, 12.26], [-4.98, 4.98, 13.2], [-4.96, 3.33, 15.1], [-6.65, 4.98, 16.04], [-4.92, 5.05, 17.89], [-3.26, 6.75, 18.72], [-8.29, 8.28, 6.56], [-6.63, 9.94, 7.48], [0.0, 1.65, 9.42], [-8.29, 6.63, 10.38], [0.0, 0.0, 12.26], [1.66, 1.66, 13.2], [-8.32, 6.62, 15.09], [-0.03, 1.65, 16.01], [-8.33, 8.18, 17.89], [3.18, 3.27, 18.69], [-1.66, 1.65, 6.56], [0.01, 3.3, 7.48], [0.0, 4.97, 9.42], [1.66, 3.31, 10.38], [0.0, 3.32, 12.26], [-1.66, 1.66, 13.2], [1.64, 3.31, 15.09], [0.01, 4.99, 16.04], [-1.67, 1.73, 17.94], [0.07, 3.31, 18.74], [-0.73, 2.2, 33.76], [-2.57, 4.05, 32.67], [-0.01, 4.81, 31.91], [-2.55, 4.04, 29.97], [0.02, 4.78, 29.08], [-0.73, 2.22, 28.17], [0.04, 4.77, 26.3], [-0.69, 2.2, 25.39], [-2.59, 4.02, 24.53], [-0.66, 2.17, 22.63], [-2.59, 3.96, 21.76], [-0.04, 4.82, 21.04], [-6.26, 7.73, 33.76], [1.85, 2.94, 32.67], [-8.86, 7.02, 31.91], [1.87, 2.93, 29.97], [-8.82, 7.0, 29.08], [-6.26, 7.75, 28.17], [-8.81, 6.98, 26.3], [-6.23, 7.75, 25.38], [1.87, 2.95, 24.44], [-6.15, 7.77, 22.6], [1.93, 2.99, 21.6], [-8.66, 7.07, 20.97], [-1.83, 6.62, 33.76], [-6.99, 5.16, 32.67], [-4.43, 5.92, 31.91], [-6.97, 5.15, 29.97], [-4.4, 5.89, 29.08], [-1.83, 6.64, 28.17], [-4.39, 5.88, 26.3], [-1.83, 6.62, 25.42], [-6.97, 5.19, 24.48], [-1.89, 6.52, 22.69], [-6.92, 5.08, 21.66], [-4.48, 5.73, 20.92]], "relaxed_positions_A": [[-4.97, 8.28, 6.56], [-6.63, 6.62, 7.48], [-6.63, 8.28, 9.42], [-4.98, 6.63, 10.38], [-6.64, 6.64, 12.26], [-4.98, 8.29, 13.2], [-4.98, 6.64, 15.08], [-6.65, 8.28, 16.04], [-5.01, 8.27, 17.97], [-6.64, 6.57, 18.86], [-1.66, 4.96, 6.56], [-3.31, 3.3, 7.48], [-3.32, 4.97, 9.42], [-1.66, 3.31, 10.38], [-3.32, 3.32, 12.26], [-1.66, 4.98, 13.2], [-1.65, 3.32, 15.09], [-3.29, 4.99, 16.02], [-1.64, 5.0, 17.95], [-3.33, 3.38, 18.82], [-4.97, 4.96, 6.56], [-3.31, 6.62, 7.48], [-6.63, 4.97, 9.42], [-1.66, 6.63, 10.38], [-3.32, 6.64, 12.26], [-4.98, 4.98, 13.2], [-4.96, 3.33, 15.09], [-6.65, 4.98, 16.03], [-4.93, 5.05, 17.86], [-3.25, 6.73, 18.8], [-8.29, 8.28, 6.56], [-6.63, 9.94, 7.48], [0.0, 1.65, 9.42], [-8.29, 6.63, 10.38], [0.0, 0.0, 12.26], [1.66, 1.66, 13.2], [-8.31, 6.63, 15.09], [-0.02, 1.65, 16.04], [-8.33, 8.19, 17.94], [3.21, 3.27, 18.77], [-1.66, 1.65, 6.56], [0.01, 3.3, 7.48], [0.0, 4.97, 9.42], [1.66, 3.31, 10.38], [0.0, 3.32, 12.26], [-1.66, 1.66, 13.2], [1.64, 3.31, 15.1], [0.01, 4.98, 16.05], [-1.67, 1.67, 17.98], [0.04, 3.27, 18.82], [-0.71, 2.18, 33.96], [-2.55, 4.03, 32.87], [0.01, 4.79, 32.11], [-2.53, 4.02, 30.17], [0.04, 4.76, 29.28], [-0.71, 2.19, 28.36], [0.05, 4.75, 26.5], [-0.69, 2.17, 25.59], [-2.6, 3.97, 24.65], [-0.58, 2.2, 22.8], [-2.49, 3.94, 21.92], [0.0, 4.86, 21.09], [-6.24, 7.71, 33.96], [1.87, 2.92, 32.87], [-8.84, 7.0, 32.11], [1.89, 2.91, 30.17], [-8.81, 6.97, 29.28], [-6.24, 7.72, 28.36], [-8.79, 6.96, 26.5], [-6.22, 7.73, 25.58], [1.92, 2.93, 24.55], [-6.07, 7.79, 22.72], [1.98, 3.07, 21.72], [-8.61, 7.2, 20.99], [-1.81, 6.6, 33.96], [-6.98, 5.13, 32.87], [-4.42, 5.89, 32.11], [-6.96, 5.12, 30.17], [-4.38, 5.87, 29.28], [-1.81, 6.62, 28.36], [-4.37, 5.85, 26.5], [-1.82, 6.58, 25.61], [-6.96, 5.18, 24.66], [-1.96, 6.5, 22.85], [-6.9, 5.28, 21.95], [-4.63, 5.16, 20.66]], "largest_force_eV_per_A": 0.058}, "notes_on_the_results": {"warnings": ["TaP has few states at its Fermi level, which its faces, strain or doping can therefore move, and it's calculated without spin–orbit coupling.", "Alone, the slab of TaP has rearranged, moving an atom of Ta by 2.0 Å. Its bare levels are that slab's, and the work is measured against it.", "The new slab is one more start, and not a search of the face's reconstructions, and the second joined cell is one more placing. A lower joined cell would have a higher work, and could have another line-up and dipole. The comparison with measurements had each search's own bare slabs and joined cell, so it doesn't test a work that is found this way.", "The two joined cells are within 0.15 J/m² of each other, so either may form."], "why_null": "Values of shortest_distance_across_A and bonding that aren't known to be sound are left out."}, "run_times": ["structure search with the learned potential PET-MAD and D3 (86 atoms): 77 s on 16 vCPUs (AMD EPYC).", "r²SCAN+rVV10 relaxation of a slab in our DFT code, 3 runs (36 to 86 atoms): 87 to 274 s each on 16 vCPUs (Intel Xeon).", "r²SCAN+rVV10 single point of a slab in our DFT code (86 atoms): 262 s on 60 vCPUs (AMD EPYC).", "r²SCAN+rVV10 single point of a slab in our DFT code, 2 runs (36 to 50 atoms): 118 to 191 s each on 16 vCPUs (Intel Xeon).", "r²SCAN+rVV10 single point of a slab in our DFT code, 2 runs (86 atoms): 372 to 501 s each on 60 vCPUs (AMD EPYC).", "r²SCAN+rVV10 single point of a slab in our DFT code, 3 runs (36 to 50 atoms): 139 to 159 s each on 16 vCPUs (AMD EPYC).", "r²SCAN+rVV10 relaxation of a slab in our DFT code (50 atoms): 221 s on 8 vCPUs (AMD EPYC).", "search of a film's placings with the learned potential PET-MAD and D3 (86 atoms): 46 s on 16 vCPUs (AMD EPYC).", "r²SCAN+rVV10 relaxation of a slab in our DFT code (86 atoms): 311 s on 16 vCPUs (AMD EPYC)."]}